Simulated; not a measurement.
{"property": "capture of carriers at a defect's level", "host": "β-Si₃N₄", "formula": "Si3N4", "space_group": "P6_3/m", "defect": "Al on a site of Si next to C on a site of Si", "symbol": "Al_Si–C_Si", "level": "(0/-1)", "method": "Every value is calculated by DFT, and not measured, in our plane-wave PAW DFT code. Each is under its method's name: the screened hybrid HSE06; DD-r²SCAN, which is r²SCAN with a share of 1/ε∞ = 0.248 of unscreened exact exchange; the middle-range hybrid HISS; or plain r²SCAN, whose gap is too narrow. The cell has 168 sites, on r²SCAN's lattice, with one mean-value k-point and smooth cutoffs centred on 480 eV (HSE06 and HISS) and 510 eV (DD-r²SCAN and r²SCAN). Each charge's start came from a search of many sites, shapes and spins in r²SCAN and HSE06, on an earlier build. HSE06 relaxed those starts. To find two states that a downhill path joins, one charge's structure is then given the other charge and relaxed. Each method relaxed both states at those spins, and followed each along the line through the minima, with closed shells kept unpolarised. Lower electronic states were searched for at both minima's structures, and not at the other points. The points take a looser SCF tolerance than the default, which moved a test's energy by under 0.2 meV. Where the carrier leaves its orbital on the defect, the difference of the two curves is extended as a straight line. Levels have Kumagai and Oba's correction (Phys. Rev. B 89, 195205), and count from that method's own band edges. The ions beyond the cell are added, as a second vibration that a point charge displaces, to the relaxation energies, Huang–Rhys factors, light, barriers and cross-sections. Cross-sections follow Alkauskas, Yan and Van de Walle (Phys. Rev. B 90, 075202), on each method's anharmonic curves. All take HSE06's electron–phonon coupling with the bands within 26 meV of the edge, uncorrected for the cell's charge, and a point charge's Sommerfeld factor at HSE06's harmonic mean mass. That analysis is by our own code. There is no spin–orbit coupling, dispersion term, vibrational entropy or narrowing of the gap by vibrations.", "lab_check": {"result": "This kind missed most of the marks that were set before it was compared with measurements. Only its levels passed. The figures are HSE06's, mostly for Si, Ge and GaN, and no gate oxide or silicon nitride was checked.", "levels": "Passed in HSE06 and DD-r²SCAN, and missed in the other two. 55 of 57 were found, and missed by 0.13 eV on average (10% of the gap), and by up to 0.67. DD-r²SCAN's missed by 0.13, HISS's by 0.18 and r²SCAN's by 0.28. Differences within a host missed by 0.14 eV, which is 90% of their mean size, though those over 0.2 eV had the right sign in 93% of pairs. The only three in oxides (Ga₂O₃ and ZnO) were all about 0.4 eV too shallow (34 to 71% of their depth). HSE06's gaps of GaN and AlN are 8% too narrow, and the other hybrids' 5 to 16% too wide. Oxides' gaps may be further off.", "relaxation_energies": "Missed. 20 were too large by 0.17 eV on average (53% of the measured mean), as an offset and not a factor, and the other hybrids' were larger still. In GaN about 0.07 eV of that comes from how the measured ones are defined. Changes within a host were good to 28%, and those over 0.1 eV had the right sign in 96% of pairs. Ten phonon energies were 37% too low, largely as they leave out the ions beyond the cell.", "light": "Missed. All 16 energies were too low, by 0.45 eV on average (17%; DD-r²SCAN's missed by 12% and HISS's by 11%) and by up to 1.3 in ZnO, though changes over 0.2 eV within a host all had the right sign. Ten widths in GaN were within 11% on average, but their order was unreliable.", "cross_sections": "Missed badly. 30 of 44 got a value. The 16 that release under three times their relaxation energy were off by a median factor of 10, and by up to 10⁵. The other 14 were off by a median factor of about 6,000, and by up to 10¹⁰ or more, nearly all too low, as were all 7 at attractive centres.", "barriers": "Missed. The cross-sections' own had a value for only 11, which missed by 0.02 eV on average, or as much as their size. Of the 16 classical barriers on the curves, 8 were under 0.1 eV, and the rest were 0.12 to 2.3 eV. So a high barrier or a small cross-section here doesn't show that the real capture is slow."}, "known_error": "A random sample, of 69 levels of 25 defects, was repeated in HSE06 in a cell about twice as large, at one k-point. In gaps over 2 eV the levels moved by 0.3% of the gap on average, the relaxation energies by 1.5% of their mean and the barriers by 5% of theirs. In narrower gaps those were 1.3%, 7% and 27%, the last mostly in a few cases. Cross-sections typically moved under twofold, but at worst by over 10⁵ (in Ge). By the later, fuller set of those repeats, about one in nine distances between the minima, and one in seven Huang–Rhys factors, moved by 10% or more. Searching 26 crossings in all coordinates changed their barriers by about 20% of their mean, and lowered 5 by over 0.1 eV. In a small cell, VASP's HSE06 repeated 172 sums of the two relaxation energies to 0.3% of their mean in the wider gaps, and to 0.5% in the narrower. In one more it ended in another electronic state, and was 55% higher. A barrier that rests on an extended curve is rough. Searching 61 defects again, with three times the random moves, found a lower state at 7 of their 183 stable charges (4%).", "definitions": "Q is the mass-weighted distance along the straight line from the higher charge's minimum (x = 0) to the lower's (x = 1). A charge's relaxation energy is its energy at the other's structure above its own minimum. Its phonon energy is from the cell's curvature along Q about that minimum, and its Huang–Rhys factor counts the phonons in its relaxation. A barrier on the curves is the least classical energy at which the two states meet, with the carrier at its band's edge. Tunnelling or a crossing off the line can make a real activation energy far lower, and a repulsive centre's field adds to it. Marcus's is (released − λ)²/4λ, for the mean relaxation energy λ, where the two are within twofold. A capture is inverted if it releases more than the final charge's relaxation energy. Light's energies are vertical ones, between the level and that band's edge. They're given where they lie in the gap and both charges keep the carrier on the defect, and don't show that it glows. A width is at half height, for a Gaussian. It takes one vibration along the line for all those in the cell, and so is narrower than they would give wherever soft and stiff ones both take part. A cross-section is for direct capture by many phonons alone, into one final structure, and is the coefficient over √(3kT/m), with the density-of-states mass. It leaves out capture through excited or hydrogen-like states, other vibrations, Auger capture and light, so a real one can be far larger. The carrier is taken to be in its band, though many oxides trap holes by themselves. A host's atom between the sites, with an empty site beside it, has sometimes just swung aside by about 1 Å, with its bonds whole. A small v is a vacancy.", "notes_with_values_in_HSE06_unless_they_name_another_method": ["Some of these results are doubtful; see the notes after them."], "band_gap_eV": {"HSE06": 5.77, "DD-r²SCAN": 6.95, "HISS": 6.62, "r²SCAN": 4.99}, "level_above_valence_band_eV": {"HSE06": 1.68, "DD-r²SCAN": 2.31, "HISS": 2.22, "r²SCAN": 1.13}, "distance_between_the_minima_u½Å": {"HSE06": 1.26, "DD-r²SCAN": 1.21, "HISS": 1.19, "r²SCAN": 1.25}, "longest_move_of_an_atom_Å": {"HSE06": 0.16, "DD-r²SCAN": 0.14, "HISS": 0.14, "r²SCAN": 0.15}, "part_of_each_relaxation_energy_from_ions_beyond_the_cell_eV": 0.21, "states": [{"charge": 0, "net_spin_μB": 1, "structure_in_HSE06": "One Al lies on a 4-fold site of Si, with 4 N at 1.81 to 1.93 Å. One C lies 0.73 Å from a 4-fold site of Si, with 3 N at 1.35 to 1.41 Å. Those two atoms are 2.91 Å apart.", "relaxation_energy_eV": {"HSE06": 0.87, "DD-r²SCAN": 0.95, "HISS": 0.99, "r²SCAN": 0.74}, "phonon_energy_meV": {"HSE06": 59, "DD-r²SCAN": 64, "HISS": 67, "r²SCAN": 56}, "Huang_Rhys_factor": {"HSE06": 13.0, "DD-r²SCAN": 13.0, "HISS": 13.0, "r²SCAN": 11.0}}, {"charge": -1, "net_spin_μB": 0, "structure_in_HSE06": "One Al lies on a 4-fold site of Si, with 4 N at 1.82 to 1.93 Å. One C lies 0.66 Å from a 4-fold site of Si, with 3 N at 1.36 to 1.41 Å. Those two atoms are 2.90 Å apart.", "relaxation_energy_eV": {"HSE06": 0.96, "DD-r²SCAN": 1.02, "HISS": 1.05, "r²SCAN": 0.89}, "phonon_energy_meV": {"HSE06": 64, "DD-r²SCAN": 70, "HISS": 73, "r²SCAN": 61}, "Huang_Rhys_factor": {"HSE06": 13.0, "DD-r²SCAN": 13.0, "HISS": 13.0, "r²SCAN": 13.0}}], "electron_capture": {"reaction": "Al_Si–C_Si(0) + e⁻ → Al_Si–C_Si(-1)", "centre": "neutral", "energy_released_eV": {"HSE06": 4.09, "DD-r²SCAN": 4.64, "HISS": 4.41, "r²SCAN": 3.86}, "barrier_rests_on_an_extended_curve_in": "r²SCAN", "barrier_on_the_curves_eV": {"DD-r²SCAN": "over 2.5", "HISS": "over 2.5"}, "Marcus's_barrier_eV": {"HSE06": "over 2.5", "DD-r²SCAN": "over 2.5", "HISS": "over 2.5", "r²SCAN": "over 2.5"}, "emitted_light_eV": {"HSE06": 3.13, "DD-r²SCAN": 3.63, "HISS": 3.36, "r²SCAN": 2.97}, "its_width_at_0_K_eV": {"HSE06": 0.65, "DD-r²SCAN": 0.68, "HISS": 0.69, "r²SCAN": 0.62}, "absorbed_light_that_frees_the_carrier_eV": {"HSE06": 4.96, "DD-r²SCAN": 5.59, "HISS": 5.39, "r²SCAN": 4.6}, "doubts_on_the_cross_section": "In HSE06 the capture releases over three times its relaxation energy, where one vibration gives far too little, and other routes usually take over.", "direct_multiphonon_cross_section_at_300_K_cm²": {"HSE06": "under 1e-24", "DD-r²SCAN": "under 1e-24", "HISS": "under 1e-24", "r²SCAN": "under 1e-24"}, "in_HSE06": {"coupling_eV_per_u½Å": 0.0054, "coupling_taken_at": "Al_Si–C_Si(-1)", "Sommerfeld_factor_at_300_K": 1.0}}, "hole_capture": {"reaction": "Al_Si–C_Si(-1) + h⁺ → Al_Si–C_Si(0)", "centre": "attractive", "energy_released_eV": {"HSE06": 1.68, "DD-r²SCAN": 2.31, "HISS": 2.22, "r²SCAN": 1.13}, "barrier_rests_on_an_extended_curve_in": "DD-r²SCAN, HISS and r²SCAN", "barrier_on_the_curves_eV": {"r²SCAN": 0.07}, "Marcus's_barrier_eV": {"HSE06": 0.16, "DD-r²SCAN": 0.45, "HISS": 0.35, "r²SCAN": 0.03}, "emitted_light_eV": {"HSE06": 0.81, "DD-r²SCAN": 1.36, "HISS": 1.23, "r²SCAN": 0.38}, "its_width_at_0_K_eV": {"HSE06": 0.58, "DD-r²SCAN": 0.63, "HISS": 0.66}, "absorbed_light_that_frees_the_carrier_eV": {"HSE06": 2.64, "DD-r²SCAN": 3.33, "HISS": 3.27, "r²SCAN": 2.02}, "doubts_on_the_cross_section": "An attractive centre often captures much faster through its hydrogen-like states. A value over 4.2e-14 cm² passes what s-wave scattering allows at 300 K, so it only shows that the capture is very fast.", "direct_multiphonon_cross_section_at_300_K_cm²": {"HSE06": 5.5e-15, "DD-r²SCAN": 4.9e-17, "HISS": 2.8e-16, "r²SCAN": 7.6e-14}, "its_range_among_the_hybrids_in_decades": 2.1, "in_HSE06": {"coupling_eV_per_u½Å": 0.053, "coupling_taken_at": "Al_Si–C_Si(0)", "Sommerfeld_factor_at_300_K": 21.0, "coefficient_at_300_K_cm³_per_s": 6.4e-08, "cross_section_cm²": {"150 K": 8.9e-15, "450 K": 5.2e-15}, "its_activation_energy_near_300_K_eV": -0.01}}, "agreement_between_methods": {"the_level_lies": {"in the gap's lower half": "HSE06, DD-r²SCAN, HISS and r²SCAN"}, "the_lower_barrier_on_the_curves_is": {"the hole's": "HSE06, DD-r²SCAN, HISS and r²SCAN"}, "the_electron's_capture_is": {"inverted": "HSE06, DD-r²SCAN, HISS and r²SCAN"}, "the_hole's_capture_is": {"inverted": "HSE06, DD-r²SCAN, HISS and r²SCAN"}, "range_of_λ_among_the_hybrids_as_percent_of_its_mean": 10}, "atoms_in_HSE06": {"orbital_that_takes_the_carrier": "By Löwdin's projections at x = 0.5 and one k-point, which can make like atoms differ, it has 65% on N7 (mostly p), 12% on N5 (mostly p) and 5% on N9 (mostly p), and 2% on the half of the atoms that is furthest from the defect.", "bonds_and_near_distances_that_change_most_Å_from_0_to_-1": ["Si2–N7 1.717 → 1.633", "Si1–N7 1.716 → 1.633", "Si1–N12 1.729 → 1.764", "Si2–N10 1.729 → 1.764", "Si1–N8 1.725 → 1.758", "Si2–N11 1.735 → 1.768"], "columns": "atom | place at x = 0, in Å from the defect's middle | move to x = 1, in Å | moments at x = 0 and 1, in μB | Bader charges likewise", "nearest_atoms": ["Al1 | 0.01 -0.35 1.41 | 0.00 -0.03 0.01 | 0.01 0.00 | 2.51 2.51", "C1 | -0.01 0.35 -1.41 | 0.00 -0.07 0.00 | 0.00 0.00 | 1.48 1.46", "N1 | 0.68 0.37 -0.25 | 0.00 -0.03 0.00 | 0.00 0.00 | -1.82 -1.82", "N2 | -1.39 0.44 -1.39 | 0.00 -0.01 0.00 | 0.00 0.00 | -1.85 -1.86", "N3 | 0.66 0.34 -2.65 | 0.00 -0.02 -0.01 | 0.00 0.00 | -1.85 -1.85", "N4 | -1.64 0.37 1.54 | 0.01 0.00 0.00 | 0.00 0.00 | -2.40 -2.40", "N5 | -0.20 -2.18 1.37 | 0.00 0.00 0.16 | 0.11 0.00 | -2.32 -2.40", "N6 | 0.86 0.12 3.00 | 0.00 0.01 0.01 | 0.00 0.00 | -2.40 -2.40", "N7 | -0.22 -2.22 -1.34 | 0.01 0.04 -0.05 | 0.65 0.00 | -1.71 -2.28", "N8 | -2.65 -2.34 0.08 | 0.02 0.01 0.00 | 0.01 0.00 | -2.39 -2.40", "Si1 | -1.82 -2.83 -1.35 | 0.10 0.06 -0.01 | 0.05 0.00 | 3.19 3.18", "Si2 | 1.21 -3.17 -1.35 | -0.08 0.06 -0.01 | 0.04 0.00 | 3.19 3.18", "N10 | 1.29 -4.13 0.08 | -0.01 0.02 0.00 | 0.01 0.00 | -2.39 -2.40", "N11 | 1.24 -4.10 -2.82 | 0.01 0.00 -0.01 | 0.02 0.00 | -2.39 -2.40", "N12 | -1.69 -4.56 -1.36 | 0.00 0.02 0.00 | 0.00 0.00 | -2.40 -2.40"]}, "curves_in_HSE06": {"columns": "x | Q in u½Å | the cell's energy in eV above its own minimum, of Al_Si–C_Si(0) | of Al_Si–C_Si(-1). Brackets mark a point that the curve leaves out, as one charge's electrons are changing their state there or before it, and a dash one that wasn't obtained.", "points": ["-2.00 | -2.53 | 2.593 | 6.228", "-1.46 | -1.84 | 1.395 | 4.303", "-0.95 | -1.20 | 0.597 | 2.766", "-0.46 | -0.58 | 0.139 | 1.575", "0.00 | 0.00 | 0.000 | 0.755", "0.25 | 0.32 | 0.042 | 0.429", "0.50 | 0.63 | 0.167 | 0.193", "0.75 | 0.95 | 0.376 | 0.049", "1.00 | 1.26 | 0.664 | 0.000", "1.43 | 1.80 | 1.312 | 0.145", "1.86 | 2.35 | (2.048) | 0.607", "2.30 | 2.91 | – | 1.408", "2.75 | 3.48 | – | 2.610"]}, "host_crystal": {"primitive_cell_Å": ["0.0000 0.0000 -2.9061", "3.8027 -6.5865 0.0000", "-7.6055 0.0000 0.0000"], "supercell_matrix": [[0, 2, 1], [0, 1, -1], [-4, -1, 0]], "nearest_image_Å": 13.2, "means_over_directions_in_r²SCAN": {"optical_permittivity": 4.02, "static_permittivity": 7.75, "mean_longitudinal_optical_phonon_meV": 130}, "masses_of_one_band_and_valley_in_HSE06": {"electron": {"density_of_states": 0.71, "harmonic_mean": 0.47}, "hole": {"density_of_states": 1.0, "harmonic_mean": 0.96}}}, "notes_on_the_results": {"notes_with_values_in_HSE06_unless_they_name_another_method": ["This Al_Si–C_Si(-1) lies 0.32 eV above the lowest that was found at that charge, and so is metastable. The level between the two charges' lowest states is at 1.35 eV from the valence band's edge."]}, "run_times": ["HSE06 relaxation and search for lower electronic states in our DFT code, 4 runs (168 atoms): 16 to 26 s each on one H100.", "HSE06 in our DFT code: both charges' relaxations, the points of both curves, and the searches for lower electronic states (168 atoms): 124 s on one H100.", "HSE06 relaxation of the perfect supercell, and band edges in the primitive cell, in our DFT code (168 atoms): 27 s on one H200.", "HSE06 electron–phonon couplings with the band edges in our DFT code (168 atoms): 107 s on one H100.", "DD-r²SCAN in our DFT code: both charges' relaxations, the points of both curves, and the searches for lower electronic states (168 atoms): 153 s on one H100.", "DD-r²SCAN relaxation of the perfect supercell, and band edges in the primitive cell, in our DFT code (168 atoms): 17 s on one H200.", "HISS in our DFT code: both charges' relaxations, the points of both curves, and the searches for lower electronic states (168 atoms): 170 s on one H100.", "HISS relaxation of the perfect supercell, and band edges in the primitive cell, in our DFT code (168 atoms): 37 s on one H200.", "r²SCAN in our DFT code: both charges' relaxations, the points of both curves, and the searches for lower electronic states (168 atoms): 582 s on 32 vCPUs (AMD EPYC 9755).", "r²SCAN relaxation of the perfect supercell, and band edges in the primitive cell, in our DFT code (168 atoms): 12 s on 32 vCPUs (AMD EPYC)."]}